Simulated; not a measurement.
{"formula": "C8H7N3O2", "space_group": "P-1", "property": "relaxed structure and formation energy", "method": {"name": "r²SCAN+rVV10", "program": "dft", "known_error": "On molecular and organic crystals with hydrogen in our tests, none with a Hubbard U, it put 14 formation energies 0.1 eV per atom below their measured enthalpies, and made volumes 5% too small, on average. Its competing phases and elements may have used any of our builds. Put on one zero, their energies agreed within 0.13 meV per atom in nine of ten, but about one magnetic run in fifty ended in another state."}, "notes": ["The hull is built from a list of measured and predicted phases of these elements, in the same method. Most of those were relaxed by a learned potential and then loosely by DFT, which in a few left the potential's cell as it was.", "The formation energy leaves out zero-point energy, which matters with so much hydrogen.", "The cohesive energy is relative to free atoms, and not to free molecules.", "An organic compound can lie far above the hull and still keep, since its bonds change only over high barriers.", "The groups are judged by their atoms' distances, and leave out bonds to metals.", "A label such as C1 counts that element's sites, in the structure's order.", "The formation energy is relative to graphite, H₂ molecules, O₂ molecules and N₂ molecules.", "Our list of phases has no other structure of this formula, so none was compared.", "In a crystal of molecules, the gap in r²SCAN+rVV10 was typically 35 to 45% narrower than by G₀W₀ in our tests."], "values": {"formation_energy_eV_per_atom": -0.163, "energy_above_hull_meV_per_atom": 267, "cohesive_energy_eV_per_atom": 5.07, "band_gap_eV": 2.92, "gap_is_direct": false, "least_direct_gap_eV": 2.98, "density_g_per_cm3": 1.58, "volume_Å3_per_atom": 9.3, "magnetic_order": "none", "covalent_groups_of_non_metals_per_formula_unit": {"C8H7N3O2": 1}, "dimensions_of_bonding": 0, "is_polar": false, "nearest_neighbours_Å": {"C–H": 1.08, "C–O": 1.21, "C–N": 1.29, "C–C": 1.39}, "neighbours": {"C1": "1 N at 1.29 Å, 1 O at 1.37 Å and 1 C at 1.44 Å", "C2": "3 C (2 at 1.40 and 1 at 1.44 Å)", "C3": "2 O at 1.21 and 1.39 Å and 1 N at 1.35 Å", "C4 and C5": "1 H at 1.09 Å, 1 N at 1.33 to 1.34 Å and 1 C at 1.39 to 1.40 Å (N–C–C 123°)", "C6 and C7": "1 H at 1.08 Å and 2 C at 1.39 to 1.40 Å (C–C–C 118 to 119°)", "C8": "3 H at 1.09 Å and 1 N at 1.45 Å", "H1, H2, H3, H4, H5, H6 and H7": "1 C at 1.08 to 1.09 Å", "O1": "2 C at 1.37 and 1.39 Å (106° apart)", "O2": "1 C at 1.21 Å", "N1": "2 C at 1.33 and 1.34 Å (118° apart)", "N2": "2 C at 1.35 and 1.45 Å and 1 N at 1.37 Å", "N3": "1 C at 1.29 Å and 1 N at 1.37 Å (C–N–N 104°)"}, "lowest_mixture_of_other_formulas": [{"formula": "NH4CH2O2N", "space_group": "Ibam", "share_of_atoms": 0.55, "formation_energy_eV_per_atom": -0.731, "structure_is_from": "the Materials Project"}, {"formula": "C", "share_of_atoms": 0.325}, {"formula": "C3H6N6", "space_group": "P2_1/c", "share_of_atoms": 0.125, "formation_energy_eV_per_atom": -0.23}], "energy_above_that_mixture_meV_per_atom": 267}, "measured": ["Measured at 298 K: a = 5.721 Å, b = 7.824 Å, c = 9.811 Å, α = 72.89°, β = 85.14° and γ = 74.69° (Patel et al., Organic & biomolecular chemistry, 2016; COD 7154955). The relaxed volume is 8.1% smaller. In the measured cell, the relaxed fractional coordinates put every atom but H within 0.13 Å of its measured place, and every H within 0.52 Å. A measured place of H is often rough, above all where it was found with X-rays, which hardly see H and put it too near the atom that it is bonded to.", "Measured: volume 10.12 Å³/atom (298 K, diffraction)."], "structure": {"cell": {"a": 5.412, "b": 7.554, "c": 9.686, "alpha": 73.81, "beta": 87.14, "gamma": 78}, "sites": [["C", "2i", 0.0182, 0.2787, 0.4625], ["C", "2i", 0.0188, 0.8423, 0.397], ["C", "2i", 0.0875, 0.4901, 0.7331], ["C", "2i", 0.0658, 0.0787, 0.1323], ["C", "2i", 0.1756, 0.0084, 0.6695], ["C", "2i", 0.2476, 0.8154, 0.3251], ["C", "2i", 0.2702, 0.9361, 0.1901], ["C", "2i", 0.3193, 0.4534, 0.1406], ["H", "2i", 0.0782, 0.1747, 0.0266], ["H", "2i", 0.2219, 0.4593, 0.043], ["H", "2i", 0.3547, 0.9816, 0.6154], ["H", "2i", 0.4038, 0.7029, 0.3735], ["H", "2i", 0.3776, 0.5864, 0.1291], ["H", "2i", 0.445, 0.919, 0.1315], ["H", "2i", 0.4846, 0.3388, 0.1594], ["O", "2i", 0.1764, 0.5787, 0.6005], ["O", "2i", 0.2099, 0.3565, 0.8196], ["N", "2i", 0.1534, 0.8925, 0.7986], ["N", "2i", 0.1527, 0.4157, 0.262], ["N", "2i", 0.2188, 0.2712, 0.384]], "relaxed_in": "r²SCAN+rVV10", "before_relaxation": {"source": "a measured one from the Crystallography Open Database", "space_group": "P-1", "cell": {"a": 5.721, "b": 7.824, "c": 9.811, "alpha": 72.89, "beta": 85.14, "gamma": 74.69}, "sites": [["C", "2i", 0.019, 0.2774, 0.4629], ["C", "2i", 0.024, 0.8392, 0.3972], ["C", "2i", 0.0789, 0.4987, 0.735], ["C", "2i", 0.08, 0.0657, 0.1361], ["C", "2i", 0.161, 0.0133, 0.6728], ["C", "2i", 0.2469, 0.8103, 0.3296], ["C", "2i", 0.2751, 0.9253, 0.1977], ["C", "2i", 0.3268, 0.4432, 0.1494], ["H", "2i", 0.0997, 0.1413, 0.0452], ["H", "2i", 0.2407, 0.5002, 0.0611], ["H", "2i", 0.311, 0.9927, 0.6275], ["H", "2i", 0.3758, 0.7141, 0.3732], ["H", "2i", 0.4169, 0.5236, 0.1645], ["H", "2i", 0.4235, 0.9089, 0.1503], ["H", "2i", 0.4362, 0.3281, 0.1457], ["O", "2i", 0.1699, 0.5827, 0.6049], ["O", "2i", 0.1959, 0.3702, 0.8231], ["N", "2i", 0.1354, 0.9008, 0.8003], ["N", "2i", 0.1558, 0.4095, 0.2655], ["N", "2i", 0.2172, 0.2678, 0.3897]]}}, "notes_on_the_results": {"notes": ["DFT reaches this structure both by itself and after a learned potential has taken the relaxation's first steps. No distortion of lower symmetry was looked for, except any that an order of spins or orbitals brings, so the crystal may be unstable against one.", "Its volume ends 8% smaller than in the measured structure from which it began. The calculation leaves out thermal and zero-point expansion.", "The strongest bonds, judged by their lengths, form separate C₈H₇O₂N₃ groups, and the shortest contact between those is H–O at 2.27 Å. Between atoms other than H it is C–C at 3.17 Å.", "No moments survive from a start with parallel spins.", "The band gap is indirect, from the zone-boundary point k = (0, 0, 0.5) to the zone-boundary point k = (0.5, 0, 0). The least direct gap lies at the zone-boundary point k = (0.5, 0, −0.5). Here k is in the reciprocal axes of the conventional cell."]}, "run_times": {"relaxation_and_ground_state": ["The learned potential PET-MAD, first guess at the structure, which DFT may not use (40 atoms): 53 s on 4 vCPUs (AMD EPYC).", "r²SCAN+rVV10 single point, 2 runs (40 atoms, 24 k-points, spin-polarised): 10 to 11 s each on 16 vCPUs (AMD EPYC).", "r²SCAN+rVV10 relaxation, 5 runs (40 atoms): from 9 s (30 k-points, 2 steps) to 35 s (24 k-points, 17 steps) on 16 vCPUs (AMD EPYC), summing to 1.9 min.", "r²SCAN+rVV10 single point with band energies, 2 runs (40 atoms, 30 k-points): 14 s (bands at 82 k-points) and 17 s (bands at 113 k-points) on 16 vCPUs (AMD EPYC).", "Together these used 48 vCPU-minutes."]}}